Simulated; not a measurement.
{"formula": "Ba2Pd4AuBi3", "space_group": "P-4m2", "property": "Bader charges", "method": {"name": "r²SCAN+rVV10, with Bader's analysis of the density", "program": "our DFT code", "known_error": "In our tests on over 100 crystals, our DFT code's and VASP's mean charges of an element differed by 0.01 e in the median, and by about 0.3 e at most, in perchlorates, where our DFT code's match a calculation with all the electrons."}, "notes": ["Sites are numbered by element in the order of the structure's list, and are given only where an element's atoms differ by 0.05 e or more.", "A Bader charge is not an oxidation state: in a salt it's usually smaller, and in an alloy it also counts how the atoms share the space.", "Our own script averages the atoms' charges, and gives any maximum of the density on a bond between two like atoms of a non-metal or metalloid to those atoms.", "Electrons between the atoms, as in an electride, count as an atom's unless the density has a maximum there.", "The values leave out spin–orbit coupling."], "values": {"mean_charges_e": {"Ba": 1.31, "Pd": -0.53, "Au": -0.51, "Bi": 0.0}, "charges_of_unlike_sites_e": {"Bi1": 0.04, "Bi2": -0.02}, "mean_basin_volumes_Å3": {"Ba": 26.4, "Pd": 22.5, "Au": 24.9, "Bi": 27.5}}, "structure": {"cell": {"a": 4.838, "c": 10.685}, "sites": [["Ba", "2g", 0, 0.5, 0.254], ["Pd", "1a", 0, 0, 0], ["Pd", "1b", 0.5, 0.5, 0], ["Pd", "2g", 0, 0.5, 0.6202], ["Au", "1c", 0.5, 0.5, 0.5], ["Bi", "1d", 0, 0, 0.5], ["Bi", "2g", 0, 0.5, 0.8754]], "relaxed_in": "r²SCAN+rVV10", "starting_structure": "a calculated one from the Alexandria database"}, "ground_state": {"method": "r²SCAN+rVV10", "program": "our DFT code", "energy_above_hull_meV_per_atom": 28, "magnetic_order": "none"}, "run_times": {"this_property": ["Our DFT code, r²SCAN+rVV10 single point with Bader charges (10 atoms, 384 k-points): 65 s on 4 vCPUs (AMD EPYC)."]}}